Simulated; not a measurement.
{"formula": "KSb5S8", "space_group": "Pc", "property": "band gap", "method": {"name": "HSE06, without phonons or spin–orbit coupling, but for the values that name the coupling", "program": "dft", "known_error": "In our tests on 150 semiconductors to which it gave 1 to 4 eV, HSE06 missed the measured gap by 0.3 eV on average, and was up to about 1 eV too narrow in ionic ones."}, "notes": ["HSE06's band edges were sought on its k-mesh, at points where the ground state's bands lie at or near their edges, and where its own levels pointed to a narrower gap. So a place that symmetry doesn't fix is usually taken from those bands, and is only rough.", "The change that spin–orbit coupling makes to the gap is from HSE06 made self-consistent with it.", "In our tests on 16 gaps under 4 eV, HSE06 with the coupling was 0.2 eV narrower than measured on average, and it can be 1 eV narrower in an ionic crystal.", "Coordinates of k are in the reciprocal axes of the conventional cell."], "structure": {"cell": {"a": 8.183, "b": 19.437, "c": 12.074, "beta": 131.16}, "sites": [["K", "2a", 0, 0.0507, 0], ["K", "2a", 0.0763, 0.441, 0.2703], ["Sb", "2a", 0.0549, 0.1294, 0.734], ["Sb", "2a", 0.2591, 0.2606, 0.2551], ["Sb", "2a", 0.2812, 0.2274, 0.5612], ["Sb", "2a", 0.4449, 0.3709, 0.0579], ["Sb", "2a", 0.4847, 0.0457, 0.4684], ["Sb", "2a", 0.5005, 0.4574, 0.7193], ["Sb", "2a", 0.6723, 0.1505, 0.2956], ["Sb", "2a", 0.68, 0.214, 0.0029], ["Sb", "2a", 0.8725, 0.2888, 0.8129], ["Sb", "2a", 0.9149, 0.3519, 0.5328], ["S", "2a", 0.0357, 0.1587, 0.2137], ["S", "2a", 0.0596, 0.4011, 0.8543], ["S", "2a", 0.077, 0.1105, 0.5429], ["S", "2a", 0.0961, 0.4606, 0.5517], ["S", "2a", 0.2483, 0.2781, 0.7317], ["S", "2a", 0.2973, 0.2243, 0.0818], ["S", "2a", 0.413, 0.0817, 0.9563], ["S", "2a", 0.4718, 0.4033, 0.2644], ["S", "2a", 0.513, 0.3423, 0.6034], ["S", "2a", 0.5118, 0.0355, 0.2797], ["S", "2a", 0.5509, 0.4927, 0.0547], ["S", "2a", 0.6286, 0.1972, 0.4648], ["S", "2a", 0.6517, 0.1661, 0.8058], ["S", "2a", 0.8562, 0.323, 0.0057], ["S", "2a", 0.8681, 0.0172, 0.6853], ["S", "2a", 0.914, 0.2936, 0.3518]], "relaxed_in": "r²SCAN+rVV10", "starting_structure": "a calculated one from the Materials Project"}, "values": {"band_gap_eV": 2.2, "gap_type": "indirect, but nearly direct", "valence_top_at": "near k = (0.26, 0, 0.16)", "conduction_bottom_at": "near k = (0.17, 0.03, 0.15)", "least_direct_gap_eV": 2.22, "least_direct_gap_at": "near k = (0.23, 0.06, 0.14)", "band_gap_with_spin_orbit_eV": 2.12, "least_direct_gap_with_spin_orbit_eV": 2.13}, "measured": ["Measured: optical gap 1.82 eV (crystalline)."], "ground_state": {"method": "r²SCAN+rVV10", "program": "dft", "energy_above_hull_meV_per_atom": 0, "band_gap_eV": 1.77, "band_gap_with_spin_orbit_eV": 1.7, "magnetic_order": "none"}, "notes_on_the_results": {"notes": ["At their nearest, the two edges' k-points lie 0.09 Å⁻¹ apart."]}, "run_times": {"this_property": ["HSE06 single point with band energies (56 atoms, 4 k-points, bands at 9 k-points): 24 min on 32 vCPUs (Intel Xeon).", "HSE06 single point with band energies (56 atoms, 4 k-points, bands at 3 k-points): 3.3 min on 32 vCPUs (Intel Xeon).", "HSE06+SOC single point with band energies (56 atoms, 4 k-points, bands at 3 k-points): 39 min on 32 vCPUs (Intel Xeon).", "Together these used 35 vCPU-hours."]}}